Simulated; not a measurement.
{"formula": "Cu2InGaO4", "space_group": "P-3m1", "property": "self-trapping of a carrier as a small polaron", "of": {"carrier": "hole"}, "method": {"name": "r²SCAN supercell at one k-point, searched from several distortions in PBEsol, with the carrier's self-interaction avoided by taking its energy from an orbital of the distorted, neutral cell and its forces from a run with a twentieth of it, and corrected for the cell's size", "program": "VASP 6.6.1, with our DFT code for the permittivities, and pydefect 0.10.1 for the correction", "known_error": "In 34 cases in oxides and halides, of which only three were free holes, it agreed with measurement on whether a carrier traps itself."}, "notes": ["The remaining notes are on the crystal's structure and ground state.", "r²SCAN binds monovalent Cu in oxides too weakly against divalent Cu and the metal, by about 0.1 eV for each Cu atom in our test against measurement. So it makes Cu₂O unstable against CuO and Cu, though the real one is stable.", "r²SCAN puts Cu's and Ag's filled d levels too high, so such a compound's gap is typically 0.8 to 1.5 eV too narrow, and can close."], "caution": "Some of these results are doubtful; see the notes after them.", "structure": {"cell": {"a": 3.132, "c": 11.548}, "sites": [["Cu", "2d", "1/3", "2/3", 0.2584], ["In", "1a", 0, 0, 0], ["Ga", "1b", 0, 0, 0.5], ["O", "2d", "1/3", "2/3", 0.0992], ["O", "2d", "1/3", "2/3", 0.4177]], "relaxed_in": "r²SCAN", "starting_structure": "a calculated one from the Open Quantum Materials Database"}, "values": {"trapping_energy_eV": null}, "ground_state": {"method": "r²SCAN", "program": "our DFT code", "energy_above_hull_meV_per_atom": 66, "magnetic_order": "none"}, "notes_on_the_results": {"notes": ["The supercell has 96 atoms, and its images lie 10.9 Å apart. In that cell, at one mean-value k-point, away from Γ, VASP relaxed six starting distortions with PBEsol, and then with r²SCAN the lowest that stayed localised. In r²SCAN, at that k-point, the undistorted cell's highest filled orbital is 90% on Cu and 10% on O, counting only what lies within spheres about the atoms. The hole's level is the energy of the highest filled orbital of the distorted, neutral cell.", "The numbers below aren't settled, and the hole may not be trapped at all, since it is spread over many atoms, and bound only by the correction for the cell's size.", "The hole may trap itself, but gains only 0.07 eV over a free one at the valence-band top, which is within this method's error. Its level lies 0.38 eV above that edge, and the distortion costs 0.31 eV of that. But here the hole lies on a row of Cu atoms, 5.43 Å apart, that runs right through the supercell and its images, though the correction for the cell's size takes it for a point charge. So its shape and its level's depth can't be trusted, and its gain is probably too large. In Ca₃SrO₄, the one oxide whose holes we tested for this, in PBEsol, larger cells lowered the gain by up to 0.1 eV.", "17% of its orbital is on one Cu, with 50% in all on six more Cu, up to 5.4 Å away. The first Cu's 2 bonds to O, of 1.84 Å, shorten by 0.03 Å.", "These energies already include pydefect's correction for the cell's small size, mostly for the ions' polarisation beyond it. It lowers the hole's energy by 0.17 eV and deepens its level by 0.31 eV, but those parts depend on the supercell, and only the totals belong to the crystal. The correction uses a high-frequency permittivity of 4.5 to 5.6 by axis, and a static permittivity of 6.7 to 11.0 by axis.", "Starting from a distortion around O didn't leave the hole there in PBEsol.", "Hopping barrier: not settled, since at a hop's midpoint the carrier spreads too far for this cell to show whether it is still bound."]}, "run_times": {"this_property": ["Our DFT code, r²SCAN single point (8 atoms, 144 k-points): 7 s on 4 vCPUs (Intel Xeon Platinum 8488C).", "Our DFT code, r²SCAN DFPT Γ-point phonons, permittivity and Born charges with their ground state (8 atoms, 225 k-points, further k-points of its own for the field's response): 33 s on 16 vCPUs (AMD EPYC).", "pydefect, finite-size charge corrections, 3 runs: 2 s each on 4 vCPUs (Intel Xeon), summing to 6 s."]}}